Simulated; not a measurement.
{"fragment": "Co(tmeda)Cl2", "formula": "CoC6H16N2Cl2", "covered_by": "H*, 16 in the cell, or 10.2 a nm²", "abbreviations": {"tmeda": "tetramethylethylenediamine, C6H16N2"}, "face": "CoSi(100)", "about": "Part of a network of reactions for the thermal atomic layer deposition of CoSi on itself. The slab was cut from the crystal at rev-vdW-DF2's lattice (a = 4.419 Å), and is 7.5 Å thick, with its lowest 50% of atoms held and Co and Si outermost. In rev-vdW-DF2 it had the lowest surface energy, by only 1 to 3%, of 29 endings of 6 low-index faces that aren't polar, each in its smallest cell, at chemical potentials midway between those of the film's equilibria with its two neighbouring solids. In rev-vdW-DF2's tests of this slab with Cl, CO and an adatom, a finer k-mesh than the energies' moved an energy of adsorption by up to 0.008 eV (0.5%), a wider cell (where the site was the same) by 0.005 eV (0.3%), and more held layers by 0.01 eV (0.7%), where the percentages are of those energies' mean size. The clean slab has no moment in rev-vdW-DF2, but r²SCAN+rVV10 has a magnetic state that is 20 meV an atom lower, which isn't used.", "method": "Plane-wave PAW DFT in our DFT code. rev-vdW-DF2 made the structures and vibrations, from starts that learned potentials proposed, and r²SCAN+rVV10, optB88-vdW and RPBE are single points on those structures. optB88-vdW is close kin to rev-vdW-DF2, so their agreement shows little. RPBE has no dispersion, so it binds large fragments too weakly, to the slab and to each other. A star marks what is adsorbed. Energies are electronic, with no zero-point energy unless they say so. PET-MAD ran with D3 dispersion. The slab is Co64Si64, with its lowest 64 atoms held, in a cell of 1.56 nm² by 27.5 Å, with a dipole correction. Its k-mesh is 2×2 shifted for structures and 2×2 shifted for energies, which are extrapolated from a Gaussian smearing of 0.2 eV. Each energy had a search for lower electronic states. rev-vdW-DF2's also tested for a magnet, and the other methods have spin only where it found one. In a bond or a structure the slab's atoms are marked (s) and the layer's (l), and z is from the slab's highest atom under the layer alone. Atoms count as bonded within 1.22 times the sum of their covalent radii plus 0.1 Å, and hollows of different stacking aren't told apart. Wavenumbers are with the slab held still, so by the reduced mass the stretch of a bond to one of its atoms is too low, by up to about half where that atom is much the lighter. The layer is held still too, so the stretch of a heavy atom's bond to one of its light atoms can be several times too low. The layer's copies are spectators, and whatever the equation names is added to them. Every structure has that same count, which stay whole on the slab but are arranged anew, and its energy is taken against the layer alone, as its own search arranged it, which needn't be the lowest way. What is added can squeeze the spectators into the rest of a small cell, which can cost more than on a wide face at this coverage. Only a metal atom that is added, bare or in a complex, may bond to spectators, and not if one of its ligands is their like. Any other bond to one counts as another species, and so as another step. Whether such a layer would form, or last at a process's temperature, isn't tested here.", "the_layer_alone_in_rev-vdW-DF2": {"copies_by_their_bonds": {"H to 1 Co": 8, "H to 1 Co and 1 Si": 8}}, "known_errors": ["Against 9 binding energies of H, O and small molecules on Ru, Rh and Ir, derived from measurements, the mean absolute error was 0.33 eV (29% of the mean size) in rev-vdW-DF2, 0.49 (43%) in r²SCAN+rVV10, 0.33 (29%) in optB88-vdW and 0.29 (25%) in RPBE. In rev-vdW-DF2, all of them were too strong. RPBE's error is mostly that of NH₃ and two alkanes, which it binds too weakly or not at all. In rev-vdW-DF2, 7 differences between them of over 0.2 eV (0.61 on average) were 25% off, and 100% had the right sign. So rev-vdW-DF2 missed our pass mark (0.2 eV and 25%, with differences under 50% off and 85% right in sign). Trends between faces are barely tested. No measured case had a halogen, a precursor or a large ligand, or was on Mo or a compound.", "In all 26 whole reactions that were checked against tabulated enthalpies (of metal halides, carbonyls and RuO₄), all four methods put the way from the gaseous precursor to the film too far uphill, by a mean 1.6 to 1.9 eV a molecule (47% to 57% of the mean size). Their spread doesn't show this error, and how it's shared among the steps is unknown.", "That check is of clean faces. Among spectators only two values were checked, water's binding among O on Ru and CO's barrier to burning among O on Rh (with 0.44 of a layer, against the measured 0.5), and the mean absolute error was 0.18 eV (20% of the mean size) in rev-vdW-DF2, 0.33 (37%) in r²SCAN+rVV10, 0.18 (21%) in optB88-vdW and 0.27 (30%) in RPBE. These are too few for a pass.", "A lower arrangement may exist. A fragment that is no step's reactant has seldom had such a start.", "Of 161 random states and tops on covered faces, a search twice as long from another seed found one lower by over 0.1 eV for 29 (18%), by 1.12 eV at most, and only a higher one for 25. It found one for 1 of the 2 that had none.", "In 14 random cases with no spin in the narrower cells, VASP's r²SCAN+rVV10 gave the saddles' heights over their two ends within 0.008 eV of this program's on average (1.0% of their mean size), and 0.04 eV at worst."], "search": "The learned potential PET-MAD relaxed 56 starts, and then 32 changes to the lowest. The starts brought the free molecule down onto the layer or into a hole in it, or took its poses from the clean face, so a lower form may lie behind a barrier. One more had DFT's state on the clean face, held while the spectators settled. Some were set aside, as two spectators came within bonding distance (16 starts). Another learned potential relaxed the lowest again. DFT relaxed 6 of the proposed structures.", "reaction": "Co(tmeda)Cl2(g) → Co(tmeda)Cl2*", "its_energy_eV": {"covered": {"rev-vdW-DF2": -1.49, "r²SCAN+rVV10": -0.81, "optB88-vdW": -1.36, "RPBE": 1.46, "range": "2.95 eV, 230% of their mean size (0.68 eV without RPBE)", "signs": "differ, but only by RPBE's"}, "clean": {"rev-vdW-DF2": -3.72, "r²SCAN+rVV10": -3.18, "optB88-vdW": -3.66, "RPBE": -1.14}}, "rise_from_the_clean_face_eV": {"rev-vdW-DF2": 2.22, "r²SCAN+rVV10": 2.37, "optB88-vdW": 2.3, "RPBE": 2.6, "range": "0.38 eV, 16% of their mean size (0.15 eV without RPBE)", "signs": "agree"}, "entrance": "PET-MAD pressed the molecule through the layer onto the slab and lifted it off in several ways, and DFT relaxed only the highest point of the lowest one or two, with the height of its centre held and springs that keep its bonds from stretching far, which can raise it. A point whose layer then moved by over 0.8 Å is passed over, so the easiest way in may be lower. It lay 3.0 Å from the slab, and at 0.11 eV against the free molecule in rev-vdW-DF2. It was still 1.3 Å above the layer there, so that energy probably comes from bending the molecule or rearranging the layer, which weren't told apart. It may be a real cost of getting ready to bind, or may be the search's. In rev-vdW-DF2 it takes 0.6 eV/Å to hold it there, so it's on a steep slope, and the top lies elsewhere. The layer moved by up to 0.4 Å in that relaxation, so a point further in may lie higher.", "in_rev-vdW-DF2": {"bonded": "Co to 2 Co and 2 Si; N to 1 Co; Cl to 1 Co (×2)", "bonded_on_the_clean_face": "Co to 2 Co and 2 Si; N to 1 Co; Cl to 1 Co (×2)", "bonds_to_the_slab_Å": {"Co1–Si(s)": [2.2, 2.28], "Co1–Co(s)": [2.6, 2.73], "N6–Co(s)": [2.29], "Cl26–Co(s)": [2.27], "Cl27–Co(s)": [2.23]}, "own_bonds_Å": {"C2–N6": 1.48, "N6–C7": 1.48, "N6–C11": 1.49, "C11–C14": 1.52, "Co1–N17": 2.27, "C14–N17": 1.48, "N17–C18": 1.48, "N17–C22": 1.48, "Co1–Cl26": 2.42, "Co1–Cl27": 2.29}, "bader_charge_e": -0.69, "bader_charges_e": {"Co1": 0.22, "C2": 0.3, "N6": -0.92, "C7": 0.29, "C11": 0.29, "C14": 0.3, "N17": -0.92, "C18": 0.27, "C22": 0.29, "Cl26": -0.56, "Cl27": -0.52}, "work_function_eV": {"the_layer_alone": 4.95, "with_it": 4.01}, "wavenumbers_cm-1": "74 87 89 95 125 130 142 149 158 180 187 201 214 221 241 249 257 273 287 297 310 331 340 356 389 454 458 482 510 538 805 823 863 979 983 1000 1007 1056 1068 1081 1095 1122 1132 1169 1172 1224 1229 1266 1292 1329 1376 1381 1392 1408 1414 1424 1426 1429 1433 1442 1447 1450 1452 1458 1465 2862 2870 2885 2887 2893 2897 2940 2976 2990 2996 3020 3024 3044 3051 3067 3075", "to_the_nearest_spectators_Å": ["H5–H(l) 2.11", "H4–H(l) 2.12", "H5–H(l) 2.15"], "structure_Å": "Co1 0.00 0.00 1.25; C2 0.18 5.12 2.63; H3 0.26 5.27 3.72; H4 -0.01 6.09 2.15; H5 1.12 4.71 2.26; N6 -0.93 4.20 2.31; C7 -2.15 4.79 2.92; H8 -2.03 4.85 4.02; H9 -3.03 4.19 2.68; H10 -2.29 5.81 2.52; C11 -0.63 2.93 3.02; H12 -0.40 3.18 4.08; H13 0.29 2.51 2.58; C14 -1.77 1.94 2.95; H15 -2.32 2.05 2.00; H16 -2.49 2.12 3.78; N17 -1.32 0.53 3.02; C18 -2.55 -0.29 3.15; H19 -3.07 -0.03 4.09; H20 -2.30 -1.35 3.14; H21 -3.22 -0.06 2.31; C22 -0.53 0.32 4.26; H23 -1.14 0.61 5.14; H24 -0.27 -0.74 4.34; H25 0.39 0.90 4.24; Cl26 -0.21 -2.24 2.14; Cl27 2.00 0.58 2.20; Co(s) -1.63 0.12 -0.93; Si(s) 0.51 -0.81 -0.82; Si(s) -0.10 1.82 0.02; Co(s) 2.18 0.62 -0.02; Co(s) -1.06 3.92 0.05; Co(s) -0.97 -2.44 0.01; H(l) 1.95 3.66 0.63; H(l) 1.20 7.50 1.13; H(l) 2.52 5.89 1.12"}, "notes_on_the_results": {"doubts": ["Co(tmeda)Cl2* on the clean face has a moment, but r²SCAN+rVV10 would make the whole slab a magnet. So that method ran without spin, and its energy includes rev-vdW-DF2's change with spin, of -0.00 eV."]}, "run_times": ["a search for a fragment's layers with the learned potential PET-MAD (165 atoms): 6,448 s on 16 vCPUs (Intel Xeon).", "anneals by molecular dynamics, and relaxations with a learned potential, and not DFT (144 atoms): 47 s on one shared H100.", "relaxations with a learned potential, and not DFT, 2 runs (144 to 171 atoms): 1 to 2 s each on one shared H100.", "rev-vdW-DF2 relaxation of a slab in our DFT code, 10 runs (144 to 171 atoms): 123 to 2,746 s each on 16 vCPUs (AMD EPYC, Intel Xeon).", "rev-vdW-DF2 single point on a slab in our DFT code, with a search for lower electronic states, 9 runs (144 to 171 atoms): 45 to 1,797 s each on 16 vCPUs (AMD EPYC, Intel Xeon).", "a search for a fragment's poses with the learned potential PET-MAD (155 atoms): 836 s on 16 vCPUs (AMD EPYC).", "a search for a fragment's poses among spectators with the learned potential PET-MAD (171 atoms): 1,359 s on 16 vCPUs (AMD EPYC).", "a search for spectators' places around a held fragment with the learned potential PET-MAD (171 atoms): 188 s on 16 vCPUs (AMD EPYC).", "r²SCAN+rVV10 single point on a slab in our DFT code, with a search for lower electronic states, 4 runs (144 to 171 atoms): 218 to 527 s each on 16 vCPUs (AMD EPYC, Intel Xeon).", "optB88-vdW single point on a slab in our DFT code, with a search for lower electronic states, 4 runs (144 to 171 atoms): 55 to 2,042 s each on 16 vCPUs (AMD EPYC).", "RPBE single point on a slab in our DFT code, with a search for lower electronic states, 4 runs (144 to 171 atoms): 41 to 1,315 s each on 16 vCPUs (AMD EPYC, Intel Xeon).", "rev-vdW-DF2 force constants of an adsorbate by finite differences in our DFT code, 5 runs (171 atoms): 933 to 1,611 s each on 16 vCPUs (AMD EPYC, Intel Xeon).", "rev-vdW-DF2 relaxation with a molecule's height held in our DFT code, with the learned potential PET-MAD choosing the steps (171 atoms): 957 s on 16 vCPUs (Intel Xeon)."]}